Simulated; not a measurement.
{"material": "amorphous Ti₆₄Zr₃₆ oxide", "family": "amorphous high-κ oxides", "design": {"base": "Zr", "second": "Ti", "second_percent": 64, "third": null, "third_percent": 0, "fourth": null, "fourth_percent": 0, "nitrogen": 0}, "nominal_atomic_percent": {"O": 66.67, "Ti": 21.33, "Zr": 12.0}, "method": "One cell of this glass, which learned potentials quenched from the melt and DFT then relaxed. One cell's values scatter about the glass's. Springs kept the hot anions from pairing. So fast a quench leaves more disorder than a real glass has, and the composition may really crystallise or unmix. VASP then calculated the cells in r²SCAN+rVV10 at one k-point, without spin. A cell counts as relaxed if no force is over 0.15 eV/Å. A learned potential proposes how the ions follow a strain or a field, and directions in which it slides are pinned. That can leave one cell's modulus a fifth too high. The moduli are Voigt's averages, an upper bound. Neighbours are counted within 1.32 times the cation's usual distance to its three nearest anions, and their means are over the cations. The mean bond length averages each kind of bond's median. The formation energy is from the elements' crystals and molecules, whose runs had their own cutoff and k-meshes, with no correction. The electrons' responses are plain r²SCAN's. The spectrum is of independent electrons on a finer mesh, with the empty bands raised by HSE06's shift. Tauc's line is fitted where α is 30,000 to 200,000 per cm, and no gap is given where it ends well below the cells' lowest transitions. The index is at 633 nm, from ε∞ in a finite field, with that spectrum's dispersion.", "check_against_measurements": {"summary": "Against measurements on dense films and bulk glasses of oxides and oxynitrides, this method's mean error, and its root-mean-square error in a change, were: density 1% low and 5% (45 cases); Young's modulus 18% low and 21% (29 cases); index 1% high and 3% (34 cases); dielectric constant κ 3% low and 37% (76 cases); Tauc gap 13% low and 23% (31 cases, and 1 with no value). Over amorphous materials of all sorts, they were 1% high and 2% for 50 bond lengths, and 1% high and 13% for 53 coordination numbers. No formation energy or thermal conductivity was compared.", "properties": {"density": {"bar": "met", "least_change_taken_as_resolved": "12%"}, "Young's modulus": {"bar": "missed, with an error in a change of 21% (23% among films), against a bar of 11% and 64% for predicting no change", "least_change_taken_as_resolved": "26%"}, "refractive index": {"bar": "missed, with an error in a change of 4.1% among films, against a bar of 3.5% and 19% for predicting no change", "least_change_taken_as_resolved": "7%"}, "dielectric constant κ": {"bar": "missed, with an error in a change of 37% (45% among films), against a bar of 15% and 90% for predicting no change", "least_change_taken_as_resolved": "57%"}, "Tauc gap": {"bar": "missed, with an error in a change of 23%, against a bar of 9% and 39% for predicting no change", "least_change_taken_as_resolved": "26%"}, "mean bond length": {"bar": "missed, with an error in a change of 2.7% among films, against a bar of 2% and 22% for predicting no change", "least_change_taken_as_resolved": "4%"}, "mean coordination number": {"bar": "missed, with an error in a change of 13% (15% among films), against a bar of 10% and 69% for predicting no change", "least_change_taken_as_resolved": "17%"}}}, "known_limit": "In the comparison with measurements, five of nine films with much La or Zr had a calculated κ of 1.6 to 1.8 times the measured one, though two of LaLuO₃ had a third too little. So a rise in κ that comes from adding either may not be real.", "atoms_in_the_cell": {"O": 68, "Ti": 22, "Zr": 12}, "density_g_per_cm3": 4.651, "youngs_modulus_gpa": 139.482, "mean_coordination": 6.088, "mean_bond_length_angstrom": 2.037, "formation_energy_ev_per_atom": -3.422, "static_dielectric_constant": 29.359, "refractive_index": 2.373, "tauc_gap_ev": 4.095, "bulk_modulus_gpa": 126.944, "shear_modulus_gpa": 52.96, "electronic_dielectric_constant": 5.332, "hse06_gap_between_levels_at_gamma_ev": 4.176, "failures": [], "structure_from_the_learned_potential": {"cubic_cell_side_angstrom": 10.514, "positions_angstrom": {"O": [[5.54, 0.513, 9.159], [9.069, 1.866, 5.146], [7.604, 1.517, 0.368], [0.496, 9.842, 1.849], [9.95, 1.833, 9.092], [4.475, 9.965, 6.686], [2.33, 9.134, 8.535], [5.295, 5.398, 7.558], [2.838, 9.199, 2.061], [5.074, 5.862, 10.223], [0.872, 1.435, 4.352], [3.656, 0.017, 4.413], [6.16, 0.863, 4.633], [8.439, 7.515, 3.789], [7.068, 6.652, 5.706], [6.237, 4.041, 0.947], [7.361, 6.595, 8.554], [1.045, 3.452, 10.364], [4.228, 7.236, 1.53], [8.437, 4.762, 2.608], [10.354, 6.891, 8.907], [10.346, 9.565, 4.288], [1.038, 1.748, 6.872], [1.05, 3.835, 2.872], [6.97, 4.064, 5.262], [9.031, 4.11, 7.462], [6.342, 8.801, 0.86], [7.912, 1.182, 7.796], [6.69, 2.319, 2.8], [6.414, 3.402, 8.553], [2.872, 6.338, 8.909], [3.798, 9.316, 10.465], [2.695, 1.253, 2.436], [9.822, 4.648, 4.71], [5.259, 0.365, 1.673], [1.742, 4.585, 5.575], [3.996, 3.439, 2.607], [5.979, 5.716, 3.226], [6.861, 8.802, 6.869], [0.635, 6.906, 2.972], [1.596, 9.991, 5.92], [3.43, 3.525, 7.971], [9.302, 8.044, 1.205], [10.303, 5.512, 0.872], [3.234, 1.096, 8.265], [9.599, 7.345, 6.389], [2.763, 4.957, 0.848], [8.372, 3.907, 10.184], [2.543, 8.191, 4.194], [9.196, 2.261, 2.648], [5.295, 8.607, 3.712], [8.107, 10.248, 2.594], [7.924, 9.608, 9.588], [4.29, 7.27, 6.246], [0.016, 9.426, 9.64], [8.212, 10.148, 5.312], [1.932, 7.491, 0.456], [3.971, 2.613, 10.422], [5.279, 2.046, 6.764], [4.308, 4.61, 5.477], [7.64, 6.296, 0.466], [3.386, 2.429, 4.791], [3.193, 5.791, 3.297], [4.951, 8.095, 8.669], [9.875, 9.92, 7.26], [1.124, 4.552, 8.081], [1.523, 6.812, 6.692], [1.771, 0.925, 10.424]], "Ti": [[9.307, 0.136, 8.873], [7.428, 5.537, 4.091], [4.926, 9.014, 1.932], [3.85, 7.336, 10.099], [4.049, 9.787, 8.639], [7.839, 1.112, 3.75], [2.941, 4.206, 4.276], [9.366, 8.924, 2.684], [2.38, 7.274, 2.461], [4.705, 2.397, 8.825], [10.234, 2.852, 4.005], [1.67, 9.687, 0.344], [10.24, 0.361, 5.63], [8.224, 8.148, 5.532], [6.561, 0.065, 0.188], [4.08, 8.665, 5.059], [8.38, 2.941, 8.597], [5.996, 7.114, 7.294], [10.279, 5.351, 2.591], [5.734, 3.872, 6.5], [6.819, 5.237, 9.877], [7.766, 3.155, 1.416]], "Zr": [[1.248, 5.511, 10.004], [6.548, 0.299, 6.573], [0.726, 8.372, 7.663], [10.442, 5.362, 6.545], [1.752, 10.163, 3.54], [4.653, 1.571, 3.273], [2.939, 1.039, 6.184], [4.685, 5.191, 1.697], [8.676, 7.648, 9.913], [3.115, 5.479, 7.05], [2.379, 2.816, 1.223], [1.535, 2.412, 8.675]]}}, "structure_relaxed_by_dft": {"cubic_cell_side_angstrom": 10.493, "positions_angstrom": {"O": [[5.528, 0.517, 9.121], [9.052, 1.871, 5.141], [7.635, 1.439, 0.369], [0.499, 9.784, 1.855], [9.931, 1.854, 9.046], [4.439, 9.937, 6.695], [2.311, 9.116, 8.664], [5.276, 5.376, 7.528], [2.839, 9.201, 2.037], [5.091, 5.874, 10.21], [0.887, 1.444, 4.361], [3.643, 0.022, 4.42], [6.146, 0.876, 4.639], [8.454, 7.441, 3.789], [7.057, 6.623, 5.694], [6.236, 4.026, 0.944], [7.34, 6.57, 8.521], [1.026, 3.454, 10.339], [4.204, 7.224, 1.538], [8.42, 4.711, 2.59], [10.365, 6.867, 8.848], [10.33, 9.57, 4.324], [1.016, 1.734, 6.849], [1.03, 3.849, 2.856], [6.945, 4.024, 5.231], [9.016, 4.135, 7.447], [6.339, 8.747, 0.866], [7.877, 1.197, 7.788], [6.68, 2.275, 2.768], [6.384, 3.399, 8.533], [2.886, 6.336, 8.885], [3.848, 9.302, 10.467], [2.684, 1.257, 2.431], [9.773, 4.663, 4.705], [5.264, 0.344, 1.672], [1.722, 4.581, 5.555], [3.984, 3.439, 2.606], [5.968, 5.702, 3.221], [6.815, 8.769, 6.813], [0.569, 6.982, 2.937], [1.622, 9.919, 6.01], [3.423, 3.513, 7.936], [9.222, 8.041, 1.168], [10.283, 5.522, 0.872], [3.215, 1.097, 8.264], [9.577, 7.38, 6.385], [2.77, 4.954, 0.82], [8.352, 3.848, 10.17], [2.52, 8.196, 4.178], [9.191, 2.215, 2.646], [5.286, 8.584, 3.734], [8.13, 10.157, 2.648], [7.867, 9.554, 9.514], [4.266, 7.255, 6.242], [10.471, 9.389, 9.626], [8.192, 10.146, 5.335], [1.924, 7.48, 0.463], [3.957, 2.613, 10.41], [5.227, 2.032, 6.755], [4.301, 4.629, 5.434], [7.682, 6.256, 0.437], [3.383, 2.435, 4.785], [3.136, 5.786, 3.27], [4.949, 8.09, 8.65], [9.843, 9.942, 7.276], [1.143, 4.55, 8.051], [1.533, 6.827, 6.66], [1.76, 0.914, 10.401]], "Ti": [[9.281, 0.144, 8.904], [7.419, 5.518, 4.097], [4.93, 8.982, 1.935], [3.865, 7.324, 10.071], [4.041, 9.794, 8.636], [7.845, 1.062, 3.749], [2.93, 4.198, 4.265], [9.437, 8.839, 2.667], [2.353, 7.282, 2.453], [4.701, 2.408, 8.816], [10.21, 2.862, 3.997], [1.712, 9.646, 0.305], [10.21, 0.385, 5.65], [8.203, 8.137, 5.5], [6.552, 0.029, 0.175], [4.054, 8.646, 5.054], [8.365, 2.936, 8.555], [5.979, 7.1, 7.281], [10.235, 5.373, 2.589], [5.698, 3.856, 6.465], [6.82, 5.207, 9.863], [7.763, 3.124, 1.43]], "Zr": [[1.246, 5.522, 9.974], [6.517, 0.298, 6.575], [0.772, 8.426, 7.591], [10.42, 5.391, 6.539], [1.743, 10.169, 3.522], [4.652, 1.567, 3.265], [2.941, 1.047, 6.18], [4.676, 5.181, 1.69], [8.689, 7.623, 9.83], [3.105, 5.47, 7.032], [2.358, 2.824, 1.223], [1.522, 2.427, 8.647]]}}, "run_times": ["melt and quench on the learned potential PET-MAD-S 1.6 (with VASP's single points, to correct its pressure), 6 runs (99 to 102 atoms): 3,569 to 9,326 s each on 4 vCPUs (AMD EPYC, Intel Xeon).", "r²SCAN+rVV10 relaxation in VASP, 6 runs (99 to 102 atoms): 279 to 14,910 s each on 16 vCPUs (AMD EPYC, Intel Xeon).", "r²SCAN response to a field in VASP, 4 runs (99 to 102 atoms): 1,264 to 2,320 s each on 16 vCPUs (AMD EPYC, Intel Xeon).", "r²SCAN+rVV10 force constants in VASP, 4 runs (99 to 102 atoms): 952 to 2,000 s each on 16 vCPUs (AMD EPYC).", "r²SCAN+rVV10 elastic constants in VASP, 5 runs (99 to 102 atoms): 816 to 3,364 s each on 16 vCPUs (AMD EPYC, Intel Xeon).", "HSE06 levels in VASP, 4 runs (99 to 102 atoms): 198 to 463 s each on 16 vCPUs (AMD EPYC, Intel Xeon).", "r²SCAN optical spectrum in VASP, 4 runs (99 to 102 atoms): 830 to 1,517 s each on 16 vCPUs (AMD EPYC, Intel Xeon)."]}